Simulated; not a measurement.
{"formula": "ZrCuAl", "space_group": "Imma", "property": "plasma frequency and Fermi velocity", "method": {"name": "r²SCAN", "program": "The DFT code and BoltzTraP2 26.3.1", "known_error": "In our tests on 28 metals, its plasma frequencies missed the measured ones by 13% in the median and were mostly too high, most of all in the magnets Fe and FeSn, at 1.7 and 2.6 times the measured."}, "notes": ["BoltzTraP2 interpolated the bands from 865 irreducible k-points. The sums over the Fermi surface are at 300 K, without spin–orbit coupling. The plasma frequency is Drude's, unscreened. All electrons are taken to have one mean free path λ, which isn't calculated. Correlations that make electrons heavier are left out.", "These are the figures of the magnetic order that is given, and can change much with that order.", "The remaining notes are on the crystal's structure and ground state.", "r²SCAN can give a metal moments that are too large, or that the real one lacks, and can choose the wrong order."], "values": {"plasma_frequency_eV": 3.77, "rms_fermi_velocity_1e5_m_per_s": 4.15, "resistivity_times_mean_free_path_1e-16_ohm_m2": 15.4, "lowest_plasma_frequency_eV": 3.4, "highest_plasma_frequency_eV": 4.21, "resistivity_times_mean_free_path_along_best_axis_1e-16_ohm_m2": 12.8, "resistivity_times_mean_free_path_along_worst_axis_1e-16_ohm_m2": 18.3, "spin_polarisation_of_current_percent": -6}, "structure": {"cell": {"a": 5.16, "b": 5.242, "c": 7.204}, "sites": [["Zr", "4e", 0, 0.25, 0.6248], ["Cu", "4c", 0.25, 0.25, 0.25], ["Al", "4a", 0, 0, 0]], "relaxed_in": "r²SCAN", "starting_structure": "a calculated one from the Materials Project"}, "ground_state": {"method": "r²SCAN", "program": "dft", "energy_above_hull_meV_per_atom": 17, "magnetic_order": "ferromagnetic"}, "notes_on_the_results": {"notes": ["The plasma frequency is 4.21 eV along b, 3.66 along c and 3.40 along a, with a root mean square of 3.77.", "The resistivity times λ is 12.8 × 10⁻¹⁶ Ω m² along b, 16.0 along c and 18.3 along a, with a harmonic mean of 15.4.", "The mean plasma frequency is 2.59 eV for the majority spin and 2.74 eV for the minority spin, which add in squares. In these sums the two spins have 0.26 and 0.26 states per eV and atom, with root-mean-square velocities of 4.04 and 4.26 × 10⁵ m/s. With one relaxation time, the current's spin polarisation is 6%, in favour of the minority spin.", "The remaining notes are on the crystal's structure and ground state.", "The crystal lies 17 meV per atom above another structure of this formula, one from Alexandria in space group P-62m."]}, "run_times": {"this_property": ["r²SCAN single point with band energies, 5 runs (6 atoms, 10×10×10 k-mesh, spin-polarised): from 14 s (bands at 125 k-points) to 25 s (bands at 865 k-points) on 16 vCPUs (Intel Xeon), summing to 92 s.", "BoltzTraP2, band interpolation and Boltzmann transport, 3 runs (6 atoms, 9 bands): from 6 s (125 irreducible k-points) to 10 s (865 irreducible k-points) on 4 vCPUs (AMD EPYC), summing to 23 s.", "Together these used 26 vCPU-minutes."]}}